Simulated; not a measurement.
{"series": "W–H pairs in conductors", "what_changes": "the host", "about": "These values are gathered from the members' own records, and the series may have further members that aren't given here. A pair of members is compared in the methods that have both. The methods disagree on it if two put it in opposite orders, each by more than any stated margin, and it's otherwise too close to tell if one is within that margin. Signs are counted likewise. A percentage is null where the mean size is within the margin. Agreement between methods doesn't show that they're right.", "quantities": [{"quantity": "the greatest binding energy among the forms calculated, positive where the two attract, in eV", "methods_and_checks": ["Plane-wave PAW DFT in VASP 6.6.1, at 0 K and with no zero-point energy, in one periodic supercell of the ideal crystal. The learned potential PET-MAD proposed starts, and r²SCAN relaxed them. PBEsol and RPBE are single points on those structures, scaled to each one's own volume, and might themselves prefer others. All three share r²SCAN's corrections for a denser k-mesh and for elastic images. Against five measured pairs of substitutional metals in Cu and Ag, r²SCAN's mean error is 0.03 eV (29%), and it missed our mark on their differences, so close members may be out of order. It binds six measured pairs with interstitial guests in Nb and Ta 8 to 80% too weakly, which met our mark for two interstitials, and missed it for an interstitial with a substitutional guest. Compounds haven't been checked. In three tests in Al and Cu, a larger cell moved r²SCAN's values by 0.001 to 0.08 eV (2 to 60%)."], "members": [{"member": "Cu, with W (in place of Cu) and H (between the sites)", "note": "r²SCAN's are 1.88 Å apart. Its own record lists doubts.", "r²SCAN": 0.142, "PBEsol": 0.12, "RPBE": 0.198}, {"member": "Mo, with W (in place of Mo) and H (between the sites)", "note": "r²SCAN's are 4.80 Å apart.", "r²SCAN": 0.003, "PBEsol": 0.001, "RPBE": 0.003}, {"member": "Ru, with W (in place of Ru) and H (between the sites)", "note": "r²SCAN's are 3.32 Å apart.", "r²SCAN": 0.022, "PBEsol": 0.022, "RPBE": 0.02}], "agreement": {"margin": 0.02, "all methods": {"on_each_member's_sign": {"agree": 1, "disagree": 0, "too_close_to_tell": 2}, "on_each_pair's_order": {"agree": 2, "disagree": 0, "too_close_to_tell": 1}}, "PBEsol against r²SCAN": {"on_each_member's_sign": {"agree": 2, "disagree": 0, "too_close_to_tell": 1}, "on_each_pair's_order": {"agree": 2, "disagree": 0, "too_close_to_tell": 1}, "mean_difference": -0.008, "mean_absolute_difference_as_percent_of_the_mean_size": 14.4, "mean_absolute_difference_in_changes_between_members_as_percent_of_their_mean_size": 15.8}, "RPBE against r²SCAN": {"on_each_member's_sign": {"agree": 1, "disagree": 0, "too_close_to_tell": 2}, "on_each_pair's_order": {"agree": 2, "disagree": 0, "too_close_to_tell": 1}, "mean_difference": 0.018, "mean_absolute_difference_as_percent_of_the_mean_size": 34.7, "mean_absolute_difference_in_changes_between_members_as_percent_of_their_mean_size": 41.7}}}, {"quantity": "the binding energy of the closest form calculated (r²SCAN's lowest of any within 0.15 Å of the least distance), positive where the two attract, in eV", "methods_and_checks": ["Plane-wave PAW DFT in VASP 6.6.1, at 0 K and with no zero-point energy, in one periodic supercell of the ideal crystal. The learned potential PET-MAD proposed starts, and r²SCAN relaxed them. PBEsol and RPBE are single points on those structures, scaled to each one's own volume, and might themselves prefer others. All three share r²SCAN's corrections for a denser k-mesh and for elastic images. Against five measured pairs of substitutional metals in Cu and Ag, r²SCAN's mean error is 0.03 eV (29%), and it missed our mark on their differences, so close members may be out of order. It binds six measured pairs with interstitial guests in Nb and Ta 8 to 80% too weakly, which met our mark for two interstitials, and missed it for an interstitial with a substitutional guest. Compounds haven't been checked. In three tests in Al and Cu, a larger cell moved r²SCAN's values by 0.001 to 0.08 eV (2 to 60%)."], "members": [{"member": "Cu, with W (in place of Cu) and H (between the sites)", "note": "r²SCAN's are 1.88 Å apart. Its own record lists doubts.", "r²SCAN": 0.142, "PBEsol": 0.12, "RPBE": 0.198}, {"member": "Mo, with W (in place of Mo) and H (between the sites)", "note": "r²SCAN's are 1.84 Å apart.", "r²SCAN": -0.07, "PBEsol": -0.07, "RPBE": -0.07}, {"member": "Ru, with W (in place of Ru) and H (between the sites)", "note": "r²SCAN's are 2.00 Å apart.", "r²SCAN": -0.016, "PBEsol": -0.017, "RPBE": -0.02}], "agreement": {"margin": 0.02, "all methods": {"on_each_member's_sign": {"agree": 2, "disagree": 0, "too_close_to_tell": 1}, "on_each_pair's_order": {"agree": 3, "disagree": 0}}, "PBEsol against r²SCAN": {"on_each_member's_sign": {"agree": 2, "disagree": 0, "too_close_to_tell": 1}, "on_each_pair's_order": {"agree": 3, "disagree": 0}, "mean_difference": -0.00767, "mean_absolute_difference_as_percent_of_the_mean_size": 10.1, "mean_absolute_difference_in_changes_between_members_as_percent_of_their_mean_size": 10.4}, "RPBE against r²SCAN": {"on_each_member's_sign": {"agree": 2, "disagree": 0, "too_close_to_tell": 1}, "on_each_pair's_order": {"agree": 3, "disagree": 0}, "mean_difference": 0.0173, "mean_absolute_difference_as_percent_of_the_mean_size": 26.3, "mean_absolute_difference_in_changes_between_members_as_percent_of_their_mean_size": 28.3}}}]}